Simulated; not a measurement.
{"material": "GaN with In on 16.7% of the cation sites, as a (0001) film at -1% biaxial strain", "series": ["GaN with 8 X on cation sites, in a cell of 48 formula units, as a film at -1% strain: the element X changes", "GaN with n In on cation sites, in a cell of 48 formula units, as a film at -1% strain: the number n changes", "GaN with 8 In on cation sites, in a cell of 48 formula units, as a film: the strain changes"], "method": "Plane-wave PAW DFT in our DFT code, with static nuclei, in a neutral periodic cell of 48 formula units, Ga40In8N48. Structures were searched with the learned potential PET-MAD, which also proposed the steps, and relaxed on r²SCAN+rVV10's forces at the k-point (¼, ¼, ¼). Values in r²SCAN, PBEsol and LDA are each relaxed again in that functional, on its own lattice, and HSE06's are single points on the r²SCAN+rVV10 structures. Energies, gaps and charges are taken on four k-points that include Γ, after a search for lower electronic states, which also tries spin in the main method, and in the others if the gap is narrow. A gap is between the last filled and the first empty level there, a defect's included. The smooth cutoff is centred at 570 eV, or 510 eV in HSE06. The film is a bulk cell with no surfaces, whose plane is held at this strain from the same composition's stress-free wurtzite phase (positive is tensile). Its height is free. The cations are in one fixed quasi-random arrangement. Coordinations are Hoppe's effective ones, with their weighted bond lengths. The layered structure is the wurtzite's own cell, relaxed with each column's mean buckling held at zero, so it needn't be a minimum. Two cells' levels are lined up by the mean electrostatic potential at their N atoms. There is no vibrational, surface or interface energy.", "known_errors": ["The checks against measurements give mean differences, for r²SCAN+rVV10 unless another method is named. Our marks were set beforehand. A value's is in brackets, and changes between compositions or stresses have to be within 50% of their size, with 80% going the right way.", "The lattice constant a, against AlScN and GaScN films: 0.8% off on 13 values (mark 1%); the changes are 31% off; 9 of 9 go the right way. This met our marks.", "The ratio c/a, against AlScN, AlBN, GaScN and ZnMgO films: 0.9% off on 20 values (mark 1.5%); the changes are 33% off; 12 of 12 go the right way. This met our marks.", "The HSE06 gap, against AlScN, AlBN, AlYN and ZnMgO films: 12% off on 13 values (mark 10%); the changes are 39% off; 7 of 8 go the right way. This missed our marks.", "The dopant's share past which rock salt is lower than wurtzite, against where it first appears in films: 33% off on 4 values (mark 25%). This missed our marks. It's 49% against 35 to 40% in AlScN, 37% against 58% in ZnMgO, and 19% against 30% in AlCrN.", "Other dopants weren't checked, nor the effects of vacancies or strain.", "VASP's r²SCAN+rVV10 differs by 1% on 7 energies (of 339 meV per formula unit on average).", "In undoped crystals, on 33 energies (of 350 meV per formula unit on average), the differences from the RPA are 3% for r²SCAN+rVV10, 5% for r²SCAN, 9% for PBEsol, 6% for LDA and 4% for HSE06.", "A doped cell's stress-free phases are searched twice, the second time harder. So a lower form may remain.", "Another quasi-random arrangement of the dopants changed 36 energies between phases by 5% on average, and 27 meV per formula unit at most."], "energy_over_the_wurtzite_phase_meV_per_formula_unit": {"layered hexagonal (held flat)": {"r²SCAN+rVV10": 601.8, "r²SCAN": 585.8, "PBEsol": 572.2, "LDA": 603.8, "HSE06": 596.7, "methods_agree_on_the_sign": "yes"}}, "lowest_of_these": {"r²SCAN+rVV10": "wurtzite", "r²SCAN": "wurtzite", "PBEsol": "wurtzite", "LDA": "wurtzite", "HSE06": "wurtzite"}, "changes": {"from": "GaN with In on 16.7% of the cation sites, as a (0001) film at 0% biaxial strain", "the layered hexagonal (held flat) phase's energy over the wurtzite phase's, in meV per formula unit": {"r²SCAN+rVV10": 49.5, "r²SCAN": 43.7, "PBEsol": 45.2, "LDA": 49.3, "HSE06": 45.3, "methods_agree_on_the_sign": "yes"}, "the wurtzite phase's gap, in eV": {"r²SCAN+rVV10": 0.02, "r²SCAN": 0.03, "PBEsol": 0.03, "LDA": 0.02, "HSE06": 0.03, "methods_agree_on_the_sign": "too close to tell"}, "the wurtzite phase's last filled and first empty levels, in eV": {"HSE06": [0.03, 0.06]}}, "phases": {"wurtzite": {"search": "PET-MAD relaxed 17 starts, of which 17 kept this phase, and r²SCAN+rVV10 refined 1.", "r²SCAN+rVV10": {"a_A": 3.204, "c_A": 5.289, "c_over_a": 1.651, "mean_u": 0.3745, "least_and_most_buckling_of_a_column_A": [0.51, 0.73], "volume_per_cation_site_A3": 23.51, "by_element": {"Ga": {"coordination": 4.0, "bond_A": 1.943, "bader_charge_e": 1.67}, "In": {"coordination": 4.0, "bond_A": 2.111, "bader_charge_e": 1.57}, "N": {"coordination": 3.9, "bond_A": 1.96, "bader_charge_e": -1.65}}, "mean_stress_in_the_plane_GPa": -4.3}, "r²SCAN": {"a_A": 3.212, "c_A": 5.3}, "PBEsol": {"a_A": 3.208, "c_A": 5.3}, "LDA": {"a_A": 3.178, "c_A": 5.254}, "gap_eV": {"r²SCAN+rVV10": 1.8, "r²SCAN": 1.8, "PBEsol": 1.37, "LDA": 1.56, "HSE06": 2.66}}, "layered hexagonal (held flat)": {"r²SCAN+rVV10": {"a_A": 3.204, "c_A": 5.324, "c_over_a": 1.662, "mean_u": 0.5, "least_and_most_buckling_of_a_column_A": [0.0, 0.0], "volume_per_cation_site_A3": 23.66, "by_element": {"Ga": {"coordination": 3.1, "bond_A": 1.837, "bader_charge_e": 1.67}, "In": {"coordination": 3.5, "bond_A": 2.056, "bader_charge_e": 1.64}, "N": {"coordination": 3.0, "bond_A": 1.854, "bader_charge_e": -1.67}}, "mean_stress_in_the_plane_GPa": -20.8}, "r²SCAN": {"a_A": 3.212, "c_A": 5.438}, "PBEsol": {"a_A": 3.208, "c_A": 5.359}, "LDA": {"a_A": 3.178, "c_A": 5.292}, "gap_eV": {"r²SCAN+rVV10": 2.06, "r²SCAN": 2.0, "PBEsol": 1.56, "LDA": 1.8, "HSE06": 2.89}, "last_filled_and_first_empty_levels'_shifts_from_the_wurtzite_phase_eV": {"HSE06": [-0.14, 0.08]}}}, "r²SCAN+rVV10_structure_of_the_wurtzite_phase": {"cell_A": [[9.612, 0.0, 0.0], [0.0, 11.099, 0.0], [0.0, 0.0, 10.579]], "fractional_positions": {"Ga": "0.0013 0.0006 0.9992; 0.1646 0.2481 0.9990; 0.9995 0.1636 0.2485; 0.1629 0.4117 0.2470; 0.9962 0.0006 0.4991; 0.1614 0.2499 0.4987; 0.9987 0.1665 0.7491; 0.1608 0.4116 0.7531; 0.0027 0.5015 0.9968; 0.1621 0.7524 0.0009; 0.0018 0.6701 0.2492; 0.1625 0.9206 0.2462; 0.9980 0.5005 0.5037; 0.1587 0.7543 0.5000; 0.9980 0.6669 0.7495; 0.1605 0.9201 0.7531; 0.3303 0.9999 0.9996; 0.4995 0.2496 0.0031; 0.3307 0.1690 0.2463; 0.5020 0.4083 0.2473; 0.5036 0.2471 0.4956; 0.3309 0.1644 0.7521; 0.3299 0.4954 0.0058; 0.4997 0.7507 0.9977; 0.5000 0.9225 0.2508; 0.5058 0.7538 0.5053; 0.5017 0.9198 0.7504; 0.8344 0.2512 0.9957; 0.6688 0.1640 0.2529; 0.6719 0.9990 0.4997; 0.8343 0.2487 0.5033; 0.6686 0.1648 0.7460; 0.8371 0.4174 0.7508; 0.6667 0.5005 0.9977; 0.8386 0.7491 0.9965; 0.8380 0.9178 0.2522; 0.6713 0.4996 0.5054; 0.8358 0.7497 0.5034; 0.6725 0.6703 0.7509; 0.8372 0.9161 0.7466", "In": "0.3314 0.0014 0.4995; 0.5028 0.4097 0.7534; 0.3312 0.6688 0.2477; 0.3316 0.4966 0.4947; 0.3297 0.6711 0.7539; 0.6685 0.0004 0.0001; 0.8370 0.4142 0.2509; 0.6686 0.6703 0.2517", "N": "0.9988 0.0019 0.1843; 0.1627 0.2475 0.1841; 0.9974 0.1651 0.4357; 0.1489 0.4106 0.4303; 0.9989 0.0033 0.6846; 0.1651 0.2473 0.6862; 0.9994 0.1659 0.9346; 0.1654 0.4135 0.9383; 0.0124 0.5084 0.1803; 0.1546 0.7597 0.1827; 0.9983 0.6644 0.4361; 0.1519 0.9143 0.4297; 0.0014 0.5006 0.6892; 0.1511 0.7598 0.6837; 0.0022 0.6653 0.9337; 0.1653 0.9175 0.9381; 0.3316 0.0026 0.1880; 0.5023 0.2428 0.1877; 0.3312 0.1811 0.4300; 0.5167 0.4109 0.4330; 0.3303 0.9980 0.6998; 0.4988 0.2329 0.6791; 0.3331 0.1673 0.9387; 0.4979 0.4163 0.9521; 0.3329 0.4849 0.1909; 0.5008 0.7664 0.1777; 0.3332 0.6825 0.4495; 0.5128 0.9137 0.4344; 0.3202 0.4923 0.6926; 0.5126 0.7569 0.6880; 0.3302 0.6640 0.9562; 0.4880 0.9125 0.9325; 0.6699 0.9994 0.2001; 0.8335 0.2366 0.1801; 0.6706 0.1648 0.4383; 0.8342 0.4152 0.4512; 0.6703 0.9990 0.6875; 0.8338 0.2510 0.6885; 0.6656 0.1796 0.9295; 0.8353 0.4185 0.9376; 0.6562 0.4948 0.1787; 0.8461 0.7574 0.1807; 0.6686 0.6655 0.4516; 0.8347 0.9139 0.4383; 0.6782 0.5061 0.6887; 0.8361 0.7512 0.6875; 0.6680 0.6679 0.9374; 0.8465 0.9110 0.9299"}}, "run_times": ["one phase's search with PET-MAD, and its r²SCAN+rVV10 relaxations in our DFT code, 2 runs (96 atoms): 154 to 179 s each on 4 vCPUs (AMD EPYC).", "one phase's r²SCAN+rVV10 relaxations in our DFT code as a clamped film, with starts and steps from PET-MAD (96 atoms): 138 s on 4 vCPUs (AMD EPYC).", "one route's r²SCAN+rVV10 relaxations and elastic bands in our DFT code, with starts and steps from PET-MAD (96 atoms): 1,224 s on 4 vCPUs (AMD EPYC).", "r²SCAN+rVV10 single points in our DFT code, with a search for lower electronic states and Bader charges (96 atoms): 147 s on 16 vCPUs (AMD EPYC).", "the phases, bands and saddle relaxed again in r²SCAN, in our DFT code, with steps from PET-MAD (96 atoms): 829 s on 8 vCPUs (AMD EPYC 9755).", "r²SCAN single points in our DFT code, with a search for lower electronic states (96 atoms): 87 s on 8 vCPUs (AMD EPYC 9755).", "the phases, bands and saddle relaxed again in PBEsol, in our DFT code, with steps from PET-MAD (96 atoms): 495 s on 8 vCPUs (AMD EPYC 9755).", "PBEsol single points in our DFT code, with a search for lower electronic states (96 atoms): 92 s on 8 vCPUs (AMD EPYC 9755).", "the phases, bands and saddle relaxed again in LDA, in our DFT code, with steps from PET-MAD (96 atoms): 532 s on 8 vCPUs (AMD EPYC 9755).", "LDA single points in our DFT code, with a search for lower electronic states (96 atoms): 99 s on 8 vCPUs (AMD EPYC 9755).", "HSE06 single points in our DFT code, with a search for lower electronic states (96 atoms): 30 s on one H100."]}